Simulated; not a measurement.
{"formula": "Y3RuO6", "space_group": "R-3", "property": "magnetic ground state among collinear orders", "method": {"name": "r²SCAN", "program": "dft", "known_error": "On insulators without a U in our tests, it told rightly whether a magnet has a net moment or is an antiferromagnet in 124 of 135, missed measured ordered moments by 0.4 μB on average, and gave an order to 9 of 22 that really have none. Its competing phases and elements may have used one too. Put on one zero, their energies agreed within 0.13 meV per atom in nine of ten, but about one magnetic run in fifty ended in another state."}, "notes": ["The moments are spins alone, and a site's is that within a sphere whose radius is about 0.4 of its atom's shortest bond. That holds only a third to three quarters of a 4d or 5d ion's spin.", "A label such as Ru2 counts that element's sites, in the structure's order."], "caution": "Some of these results are doubtful; see the notes after them.", "structure": {"cell": {"a": 9.752, "c": 9.482}, "sites": [["Y", "18f", 0.0478, 0.2676, 0.1671], ["Ru", "3a", 0, 0, 0], ["Ru", "3b", 0, 0, 0.5], ["O", "18f", 0.032, 0.209, 0.9034], ["O", "18f", 0.0433, 0.2003, 0.3961]], "relaxed_in": "r²SCAN", "starting_structure": "a calculated one from the Alexandria database"}, "values": {"magnetic_order": "ferromagnetic", "kind_of_order_is_decided_in_this_method": false, "net_moment_μB_per_formula_unit": 1.0, "magnetisation_T": 0.09, "site_moments_μB": {"Ru2": 1.26, "O2": 0.05}, "list_of_orders": [{"order": "spins opposed in 2/3 of the Ru2–Ru2 pairs at 6.46 Å", "energy_meV_per_magnetic_atom": -0.3}, {"order": "spins opposed in 1/3 of the Ru2–Ru2 pairs at 6.46 Å", "energy_meV_per_magnetic_atom": -0.3}, {"order": "spins opposed in all of the Ru2–Ru2 pairs at 6.46 Å", "energy_meV_per_magnetic_atom": -0.2}, {"order": "parallel spins", "energy_meV_per_magnetic_atom": 0}]}, "ground_state": {"method": "r²SCAN", "program": "dft", "energy_above_hull_meV_per_atom": 61}, "notes_on_the_results": {"notes": ["By their coarse meshes of k-points, the list's energies can be several meV off.", "The lowest orders that were compared lie within 1 meV per magnetic atom of each other, so in this method the crystal would order only below about 10 K, if at all, unless other pairs of spins couple more strongly.", "The magnetic order is undecided, since the lowest states are too close to rank with confidence. One of them has opposed spins and no net moment, and the values are for another.", "No state is clearly lower than this one, of those found from five collinear starts. The list's distances and energies, per magnetic atom, are from rougher runs with fewer k-points, on the structure relaxed from parallel spins. With the full k-points, and relaxed only where that promised a gain, the best other state lies 0.3 meV per magnetic atom lower. That is so slight that parallel spins are shown by convention. The gap depends on the order: in r²SCAN and on the same k-points, another state, with opposed spins and no net moment, has a gap that is 0.08 eV wider. The list leaves out the state without moments, which lies at +972. The atoms that count as magnetic here are half of the Ru.", "Without a U, the gap in r²SCAN of a compound with moments on an open d shell can be several times too narrow.", "The ground state leaves out spin–orbit coupling, which is strong on Ru, and can change or remove the moments, and with them the order and any gap."]}}